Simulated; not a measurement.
{"formula": "Sr2Zn2As3", "space_group": "C2/m", "property": "point defect", "of": {"defect": "Zn vacancy", "site": ["Zn", "4i", 0.4618, 0, 0.187]}, "method": {"name": "r²SCAN supercell at one k-point, searched from several starting structures in PBEsol, corrected for its size, and set against HSE06's band edges", "program": "VASP 6.6.1, with our DFT code for the band edges and the permittivity, and pydefect 0.10.1 for the correction", "known_error": "This sort of defect wasn't checked systematically, but donors' levels deeper than 0.1 eV were 0.4 eV from measured ones on average, and anion vacancies' 0.6 eV; formation energies were 0.5 eV off for Schottky and Frenkel pairs, nearly all in halides, and a like calculation of neutral oxygen vacancies was 0.8 eV off."}, "notes": ["Two or more of the vacancy's holes can bond the anions around it in many ways, and the search began from few of those. In our tests on cations' vacancies a wider one lowered some states by over 1 eV, and changed the stable charges of 25 of 38, mostly by adding a positive one low in the gap. So at the charges that hold that many holes the energy may be too high, and a stable charge or a level may be missing or wrong. Whether a charge more positive than −1 is stable isn't known, since that turns on an energy that this method can't give."], "caution": "Some of these results are doubtful; see the notes after them.", "values": {"host_band_gap_eV": 0.65, "stable_charges": [-1, -2], "further_charges_may_be_stable": true, "transition_levels": [{"charges": "-1/-2", "above_valence_band_eV": null, "below_conduction_band_eV": null}], "formation_energy_with_fermi_level_at_valence_band_top_eV": {"-1": null, "-2": 1.09}, "formation_energy_with_fermi_level_in_mid_gap_eV": 0.44, "growth_for_these_energies": {"favours_the_defect": "most", "chemical_potentials_from_elements_at_0_K_eV": {"Zn": -0.61}, "in_equilibrium_with": ["solid Sr₃As₄ from the Materials Project", "solid SrZn₂As₂ from the Materials Project"]}, "opposite_growth": {"chemical_potentials_from_elements_at_0_K_eV": {"Zn": -0.57}, "in_equilibrium_with": ["solid Sr₂ZnAs₂ (structure by analogy)", "solid SrZn₂As₂ from the Materials Project"], "adds_to_formation_energy_eV": 0.04}}, "structure": {"cell": {"a": 16.28, "b": 4.28, "c": 11.967, "beta": 126.31}, "sites": [["Sr", "4i", 0.1069, 0, 0.4505], ["Sr", "4i", 0.2337, 0, 0.8369], ["Zn", "4i", 0.0879, 0, 0.1493], ["Zn", "4i", 0.4618, 0, 0.187], ["As", "4i", 0.109, 0, 0.9563], ["As", "4i", 0.3498, 0, 0.7059], ["As", "4i", 0.4252, 0, 0.3751]], "relaxed_in": "r²SCAN", "starting_structure": "a measured one from the Crystallography Open Database"}, "ground_state": {"method": "r²SCAN", "program": "our DFT code", "energy_above_hull_meV_per_atom": 0, "magnetic_order": "none"}, "notes_on_the_results": {"notes": ["Charges from +2 to −2 were calculated, in a supercell of 56 atoms whose images lie 10.4 Å apart. There, at one mean-value k-point, away from Γ, VASP relaxed twelve defect structures with PBEsol, and then, with r²SCAN, the best at each charge that the defect held. A relaxation stops, often at its first step in the second functional, once it is predicted to gain under 4 meV more in the first or 8 meV in the second, and that gain is counted. One that runs out of steps may have up to 50 meV left. The size correction (after Kumagai and Oba) uses a static permittivity of 16.5 to 18.8 by axis, from our DFT code's perturbation theory with r²SCAN. That functional gives this crystal a direct gap of only 0.40 eV, so the permittivity is a rough one, from a coarse k-mesh that avoids the points of high symmetry. Of two sites it is on the one that is lowest at a charge of 0, by 0.25 eV in PBEsol. Its other charges were started only there, and on another site its levels may differ.", "Aligned by the mean electrostatic potential, HSE06's valence-band top lies 0.21 eV below r²SCAN's, and its conduction-band bottom 0.11 eV above r²SCAN's, whose gap is 0.33 eV with the supercell's settings. Unless it is said below, a deep level stays put while those edges move, so its depth changes by that edge's shift.", "The level (−1/−2) isn't settled: at a charge of −1, its hole might trap itself in so polar a crystal, and no distortion that would trap it was calculated. It isn't known whether the defect can turn positive.", "At a charge of −2, its 4 nearest As (at first 2.53 to 2.65 Å away) move about 0.1 Å outwards.", "These further numbers aren't settled. With a calculated band mass of 0.38 free-electron masses, a hydrogen-like model would bind the hole at a charge of −1 by roughly 0.067 eV.", "These numbers aren't settled, and are only for information. With the Fermi level at the valence-band top, the formation energy came out at 1.01 eV or less at a charge of 0 and 1.03 eV or less at −1. A bound isn't a run's energy, but that of the next charge with a weakly bound carrier added.", "With the Fermi level less than 0.11 eV below the conduction-band bottom its energy is below zero, so it would form until it had pushed the Fermi level back.", "The remaining notes are on the crystal's structure and ground state.", "In r²SCAN, a gap as narrow as this crystal's is often half the real one, or less."]}, "run_times": {"this_property": ["Our DFT code, r²SCAN single point (14 atoms, 36 k-points): 15 s on 4 vCPUs (AMD EPYC).", "Our DFT code, HSE06 single point with band energies (14 atoms, 54 k-points, bands at 6 k-points): 5.1 min on 16 vCPUs (AMD EPYC).", "Our DFT code, r²SCAN single point with band energies (14 atoms, 81 k-points, bands at 4 k-points): 19 s on 4 vCPUs (AMD EPYC).", "Our DFT code, r²SCAN DFPT permittivity and Born charges with their ground state (14 atoms, 30 k-points): 3.9 min on 16 vCPUs (AMD EPYC).", "Our DFT code, r²SCAN DFPT Γ-point phonons with their ground state (14 atoms, 30 k-points): 14 min on 16 vCPUs (AMD EPYC).", "pydefect, finite-size charge corrections, 9 runs: 2 to 3 s each on 4 vCPUs (Intel Xeon), summing to 19 s.", "Its runs, timed or not, include those on the perfect crystal, and any on an element, but not those behind its hull of competing phases."]}}